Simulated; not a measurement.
{"formula": "BaCo2In3", "space_group": "Cmcm", "property": "Bader charges", "method": {"name": "r²SCAN, with Bader's analysis of the density", "program": "our DFT code", "known_error": "In our tests on over 100 crystals, our DFT code's and VASP's mean charges of an element differed by 0.01 e in the median, and by about 0.3 e at most, in perchlorates, where our DFT code's match a calculation with all the electrons."}, "notes": ["Sites are numbered by element in the order of the structure's list, and are given only where an element's atoms differ by 0.05 e or more.", "A Bader charge is not an oxidation state: in a salt it's usually smaller, and in an alloy it also counts how the atoms share the space.", "Our own script averages the atoms' charges, and gives any maximum of the density on a bond between two like atoms of a non-metal or metalloid to those atoms.", "Electrons between the atoms, as in an electride, count as an atom's unless the density has a maximum there.", "The remaining notes are on the crystal's structure and ground state.", "r²SCAN puts the magnetic metals Cr, Fe and Co too low in energy beside many of their compounds, so one that has been made can seem unstable, most of all where that element is among its competing phases.", "r²SCAN can give a metal moments that are too large, or that the real one lacks, and can choose the wrong order."], "structure": {"cell": {"a": 11.282, "b": 8.944, "c": 5.42}, "sites": [["Ba", "4c", 0, 0.1511, 0.25], ["Co", "8e", 0.2941, 0, 0], ["In", "4c", 0, 0.5599, 0.25], ["In", "8g", 0.1964, 0.7781, 0.25]], "relaxed_in": "r²SCAN", "starting_structure": "a guess, made by putting other elements into a known structure and scaling its cell"}, "values": {"mean_charges_e": {"Ba": 1.16, "Co": -0.22, "In": -0.24}, "charges_of_unlike_sites_e": {"In1": -0.13, "In2": -0.3}, "mean_basin_volumes_Å3": {"Ba": 28.3, "Co": 17.1, "In": 24.8}}, "ground_state": {"method": "r²SCAN", "program": "our DFT code", "energy_above_hull_meV_per_atom": 233, "magnetic_order": "antiferromagnetic"}, "run_times": {"this_property": ["Our DFT code, r²SCAN single point with Bader charges (24 atoms, 168 k-points, spin-polarised): 98 s on 16 vCPUs (AMD EPYC)."]}}